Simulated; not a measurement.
{"material": "Fd-3m LaPt₂(100) on Pm-3n V₃Sb(100)", "family": "joints between two conductors", "design": {"substrate": "V3Sb", "film": "LaPt2", "fit": 1}, "method": "One abrupt interface between two stoichiometric slabs in vacuum, at 0 K, with the film strained to the substrate. Indices are on the axes of each space group's standard setting. Each crystal was relaxed beforehand in r²SCAN+rVV10 in VASP. The learned potential PET-MAD ranked its faces and endings, and with D3 chose the arrangement, and but for magnetic metals and some other magnets set the film's thinning and inner displacements and each slab's far face, which DFT holds as they are. r²SCAN+rVV10 in our DFT code (PAW, 480 eV, dipole correction) relaxed up to 6 Å on each side of the interface, and the same atoms of each slab alone, for up to three pairs of endings. The values are those of the pair with the highest work of separation less the cost of its two cuts, which is the potential's less what the bare slabs gain in DFT.", "check_against_measurements": {"summary": "The works were compared with published values for 30 pairs. The 6 pairs of solid elements, whose values rest on estimated surface energies, were 0.27 J/m² off (root mean square), but the 24 of a metal on a carbide, nitride or boride, mostly measured as liquid drops and then raised by 28% (the median by which the solid metals' calculated surface energies exceed their liquids' measured surface tensions), were 1.3 J/m² too high on average, and their differences hardly beat predicting none (1.15 against 1.26 J/m²). The work functions of 41 faces, nearly all of elements, were 0.31 eV off, and 0.11 eV too low on average. Works between other compounds, and the distance, are unchecked. About a fifth of the library was added after this comparison: most of its magnets, ordered alloys and semimetals, every crystal of over 24 atoms, and those with Pr, Nd or a noble gas.", "properties": {"work of separation": {"bar": "missed, with an error in a change of 1.18 J/m², against a bar of 0.45 and 1.44 for predicting no change", "least_change_taken_as_resolved": "1.45 J/m²"}, "contact potential": {"bar": "missed, with an error in a change of 0.41 eV, against a bar of 0.30 and 0.82 for predicting no change", "least_change_taken_as_resolved": "0.45 eV"}}}, "warnings": ["Nothing tests how far the two crystals would react in time, or whether this interface could be grown. Other faces, endings or oxygen contents can give very different values."], "caution": "Some of these results are doubtful; see the notes after them.", "substrate": {"formula": "V3Sb", "space_group": "Pm-3n", "lattice_lengths_A": [4.899, 4.899, 4.899], "face": "(100)", "cells_in_the_ending": 1, "outer_planes_before_relaxing": "V, V₂Sb at 1.2 Å, V at 2.4 Å", "on_the_relaxed_bare_face": "each element's outermost atom lies at a depth of 0.0 Å for V and 0.9 Å for Sb", "bare_work_function_eV": 3.54}, "film": {"formula": "LaPt2", "space_group": "Fd-3m", "lattice_lengths_A": [7.801, 7.801, 7.801], "face": "(100)", "cells_in_the_ending": 1, "outer_planes_before_relaxing": "Pt, La at 1.0 Å, Pt₂ at 2.0 Å, La at 2.9 Å (the cut goes through a plane of Pt₂, and leaves it partly filled, with Pt)", "on_the_relaxed_bare_face": "each element's outermost atom lies at a depth of 0.0 Å for Pt and 0.3 Å for La", "note": "The lattice lengths are the unstrained crystal's, and the bare levels the strained film's.", "bare_work_function_eV": 3.46}, "fit": "4 cells of LaPt₂(100) on 5 of V₃Sb(100), with [011] along [012], in 120.0 Å² and 172 atoms; the film is strained by −0.7% and −0.7% in the plane and +1.1% along its normal", "values": {"work_of_separation_J_per_m2": 3.14, "shortest_distance_across_A": 2.54, "contact_potential_eV": -0.09}, "standard_errors": {"work_of_separation_J_per_m2": 0.03, "contact_potential_eV": 0.26, "shortest_distance_across_A": 0.09}, "definitions": {"work_of_separation_J_per_m2": "The energy to part the interface into two relaxed slabs, with the film still strained.", "shortest_distance_across_A": "The shortest distance between an atom of the substrate and one of the film.", "contact_potential_eV": "The film's work function less the substrate's, on the bare faces that join.", "standard_errors": "Rough allowances for tied endings, a field in a slab, charge in r²SCAN's bands or a semimetal's gap on the k-mesh. They aren't statistical, and leave out the method's own error."}, "search": ["the learned potential PET-MAD, with D3's dispersion, relaxed 96 placings of 6 pairs of endings, and has a work of separation of 3.48 J/m² for this one", "V₃Sb ends, before relaxing and in one cell of its face, in V, V₂Sb at 1.2 Å, V at 2.4 Å", "LaPt₂ ends, before relaxing and in one cell of its face, in Pt, La at 1.0 Å, Pt₂ at 2.0 Å, La at 2.9 Å (the cut goes through a plane of Pt₂, and leaves it partly filled, with Pt)"], "other_endings": ["in the same DFT with LaPt₂ ending in Pt₂, La at 1.0 Å, Pt₂ at 2.0 Å, La at 2.9 Å, which ranks 0.02 J/m² behind: contact potential +0.44 eV and work of separation 3.07 J/m², with a bare work function of 3.98 eV for LaPt₂ and Pt–V nearest across (its joined cell's furthest atom, of V, moved 2.10 Å; less sure, for a rearranged joined cell)", "in the same DFT with V₃Sb ending in V₂Sb, V at 1.2 Å, V₂Sb at 2.4 Å and LaPt₂ ending in Pt₂, La at 1.0 Å, Pt₂ at 2.0 Å, La at 2.9 Å, which ranks 0.44 J/m² behind: contact potential −0.10 eV and work of separation 2.66 J/m², with a bare work function of 4.09 eV for V₃Sb, a bare work function of 3.98 eV for LaPt₂ and Pt–V nearest across (its joined cell's furthest atom, of La, moved 0.73 Å)", "another pair of endings ties with the first, in this ranking or in the potential's alone, so its values could have come first"], "bonding": "shortest distance across 2.54 Å (Pt–V, the film's atom first); contacts within 1.17 times their covalent radii and 0.7 Å of both atoms' shortest: Pt–V 21.7 per nm² at 2.54–3.27 Å, Pt–Sb 1.7 per nm² at 2.60–2.70 Å, La–V 6.7 per nm² at 3.04–3.32 Å, La–Sb 2.5 per nm² at 3.14–3.57 Å", "structure": {"cell_A": [[4.899, 9.797, 0.0], [-9.797, 4.899, 0.0], [0.0, 0.0, 38.4]], "symbols": "V V Sb V V V Sb V V V Sb V V V Sb V V V Sb V V V Sb V V V Sb V V V Sb V V V Sb V V V Sb V V V Sb V V V Sb V V V Sb V V V Sb V V V Sb V V V Sb V V V Sb V V V Sb V V V Sb V V V Sb V V V Sb V V V Sb V V V Sb V V V Sb V V V Sb V Pt La Pt Pt La Pt Pt La Pt Pt La Pt Pt La Pt Pt La Pt Pt La Pt Pt La Pt Pt La Pt Pt La Pt Pt La Pt Pt La Pt Pt La Pt Pt La Pt Pt La Pt Pt La Pt Pt La Pt Pt La Pt Pt La Pt Pt La Pt Pt La Pt Pt La Pt Pt La Pt Pt La Pt", "substrate_atoms": 100, "positions_from_the_learned_potential_A": [[-3.72, 4.89, 8.0], [-1.19, 4.89, 8.0], [-2.46, 7.34, 7.61], [-4.9, 7.35, 8.96], [-2.45, 6.13, 10.2], [-2.45, 8.56, 10.19], [-4.9, 4.9, 10.34], [-4.9, 7.35, 11.46], [-3.67, 4.9, 12.69], [-1.22, 4.9, 12.69], [-2.45, 7.35, 12.69], [-4.9, 7.36, 13.93], [-2.44, 6.13, 15.16], [-2.46, 8.61, 15.09], [-4.88, 4.9, 15.06], [-4.9, 7.36, 16.41], [-3.7, 4.98, 17.45], [-1.22, 5.05, 17.47], [-2.52, 7.51, 17.56], [-4.67, 8.58, 19.05], [-3.72, 9.79, 8.0], [-1.19, 9.79, 8.0], [-2.46, 12.24, 7.61], [-4.9, 12.25, 8.96], [-2.45, 11.03, 10.2], [-2.45, 13.46, 10.19], [-4.9, 9.8, 10.34], [-4.9, 12.24, 11.46], [-3.67, 9.8, 12.69], [-1.22, 9.8, 12.69], [-2.45, 12.25, 12.69], [-4.9, 12.26, 13.94], [-2.45, 11.03, 15.11], [-7.32, 3.68, 15.11], [-4.91, 9.81, 15.07], [-4.96, 12.23, 16.55], [-3.75, 9.91, 17.45], [-1.18, 9.81, 17.54], [-2.38, 12.26, 17.53], [-6.05, 10.99, 19.43], [-8.62, 4.89, 8.0], [-6.09, 4.89, 8.0], [-7.35, 7.34, 7.61], [-0.0, 2.45, 8.96], [-7.35, 6.13, 10.2], [-7.35, 8.56, 10.19], [4.9, 9.8, 10.34], [-0.0, 2.45, 11.46], [-8.57, 4.9, 12.69], [-6.12, 4.9, 12.69], [-7.35, 7.35, 12.69], [0.0, 2.44, 13.94], [-7.34, 6.09, 15.11], [-7.36, 8.56, 15.15], [-4.88, 14.68, 15.11], [0.03, 2.43, 16.45], [-8.57, 4.85, 17.54], [-5.99, 4.81, 17.45], [-7.3, 7.24, 17.57], [0.24, 1.49, 18.97], [1.18, 4.89, 8.0], [-6.09, 9.79, 8.0], [2.44, 7.34, 7.61], [-0.0, 7.35, 8.96], [2.45, 6.13, 10.2], [2.45, 8.56, 10.19], [-0.0, 4.9, 10.34], [-0.0, 7.35, 11.46], [1.22, 4.9, 12.69], [-6.12, 9.8, 12.69], [2.45, 7.35, 12.69], [-0.01, 7.35, 13.9], [2.43, 6.12, 15.14], [2.44, 8.58, 15.15], [0.01, 4.89, 15.1], [-0.08, 7.35, 16.38], [1.09, 4.89, 17.6], [-6.2, 9.82, 17.38], [2.3, 7.37, 17.59], [-0.17, 7.0, 18.82], [1.18, 9.79, 8.0], [3.71, 9.79, 8.0], [-2.46, 2.44, 7.61], [-0.0, 12.25, 8.96], [-2.45, 1.23, 10.2], [-2.45, 3.66, 10.19], [-0.0, 9.8, 10.34], [-0.0, 12.24, 11.46], [1.22, 9.8, 12.69], [3.67, 9.8, 12.69], [-2.45, 2.45, 12.69], [-4.89, 2.45, 13.94], [-2.44, 1.24, 15.21], [-2.44, 3.66, 15.19], [-0.02, 9.81, 15.08], [-4.78, 2.48, 16.46], [1.19, 9.82, 17.41], [3.67, 9.77, 17.45], [-2.32, 2.43, 17.8], [-4.22, 3.63, 19.34], [-0.24, 4.77, 30.79], [-8.14, 7.36, 30.49], [-0.66, 6.96, 29.24], [1.76, 5.76, 29.24], [-0.75, 3.78, 28.28], [-8.66, 6.31, 27.3], [-7.45, 8.75, 27.33], [0.49, 6.26, 26.33], [0.51, 3.23, 25.34], [-1.94, 4.45, 25.34], [-6.84, 10.0, 24.35], [-0.07, 5.12, 23.39], [-1.3, 2.66, 23.39], [-8.07, 7.58, 22.42], [-0.66, 6.97, 21.33], [1.88, 5.91, 21.36], [-0.71, 4.0, 20.46], [-2.76, 5.92, 19.71], [-5.14, 7.22, 30.79], [-3.24, 4.91, 30.49], [-5.56, 9.41, 29.24], [-3.14, 8.21, 29.24], [-5.65, 6.23, 28.28], [-3.76, 3.86, 27.3], [-2.55, 6.3, 27.33], [-4.41, 8.71, 26.33], [-4.39, 5.68, 25.34], [-6.84, 6.9, 25.34], [-1.93, 7.55, 24.37], [-5.04, 7.55, 23.38], [-6.26, 5.09, 23.38], [-3.25, 5.09, 22.48], [-5.49, 9.45, 21.38], [-3.2, 8.07, 21.36], [-5.92, 6.09, 20.32], [-7.52, 8.74, 19.67], [2.21, 9.67, 30.79], [-5.69, 12.26, 30.49], [-3.11, 2.06, 29.24], [-0.69, 0.86, 29.24], [1.7, 8.68, 28.28], [-6.21, 11.21, 27.3], [-5.0, 13.65, 27.33], [-1.96, 1.36, 26.33], [2.96, 8.13, 25.34], [0.51, 9.35, 25.34], [-9.27, 5.1, 24.35], [2.39, 10.01, 23.4], [1.12, 7.59, 23.35], [-5.57, 12.43, 22.45], [-3.14, 2.17, 21.44], [-0.64, 0.95, 21.37], [1.98, 9.04, 20.4], [-0.03, 11.0, 19.42], [-2.69, 12.12, 30.79], [-0.79, 9.81, 30.49], [-8.01, 4.51, 29.24], [-5.59, 3.31, 29.24], [-3.2, 11.12, 28.28], [-1.32, 8.76, 27.3], [-0.1, 11.2, 27.33], [-6.85, 3.81, 26.33], [-1.94, 10.58, 25.34], [-4.39, 11.8, 25.34], [-4.42, 2.55, 24.32], [-2.53, 12.41, 23.39], [-3.71, 9.95, 23.36], [-0.7, 9.84, 22.24], [-8.13, 4.48, 21.43], [-5.61, 3.26, 21.41], [-3.01, 11.27, 20.4], [-5.05, 13.4, 19.51]], "relaxed_positions_A": [[-3.72, 4.89, 8.0], [-1.19, 4.89, 8.0], [-2.46, 7.34, 7.61], [-4.9, 7.35, 8.96], [-2.45, 6.13, 10.2], [-2.45, 8.56, 10.19], [-4.9, 4.9, 10.34], [-4.9, 7.35, 11.46], [-3.67, 4.9, 12.69], [-1.22, 4.9, 12.69], [-2.45, 7.35, 12.69], [-4.91, 7.36, 13.94], [-2.42, 6.14, 15.16], [-2.47, 8.59, 15.11], [-4.88, 4.9, 15.07], [-4.88, 7.34, 16.43], [-3.72, 5.01, 17.48], [-1.24, 5.03, 17.5], [-2.47, 7.52, 17.59], [-4.6, 8.53, 19.11], [-3.72, 9.79, 8.0], [-1.19, 9.79, 8.0], [-2.46, 12.24, 7.61], [-4.9, 12.25, 8.96], [-2.45, 11.03, 10.2], [-2.45, 13.46, 10.19], [-4.9, 9.8, 10.34], [-4.9, 12.24, 11.46], [-3.67, 9.8, 12.69], [-1.22, 9.8, 12.69], [-2.45, 12.25, 12.69], [-4.9, 12.25, 13.93], [-2.44, 11.03, 15.1], [-7.34, 3.67, 15.1], [-4.9, 9.81, 15.08], [-4.94, 12.24, 16.56], [-3.76, 9.88, 17.48], [-1.16, 9.84, 17.55], [-2.39, 12.27, 17.52], [-6.06, 10.96, 19.52], [-8.62, 4.89, 8.0], [-6.09, 4.89, 8.0], [-7.35, 7.34, 7.61], [-0.0, 2.45, 8.96], [-7.35, 6.13, 10.2], [-7.35, 8.56, 10.19], [4.9, 9.8, 10.34], [-0.0, 2.45, 11.46], [-8.57, 4.9, 12.69], [-6.12, 4.9, 12.69], [-7.35, 7.35, 12.69], [-0.0, 2.43, 13.94], [-7.35, 6.1, 15.11], [-7.36, 8.54, 15.15], [-4.9, 14.67, 15.11], [0.04, 2.41, 16.43], [-8.54, 4.88, 17.49], [-6.01, 4.82, 17.45], [-7.29, 7.26, 17.57], [0.25, 1.52, 19.0], [1.18, 4.89, 8.0], [-6.09, 9.79, 8.0], [2.44, 7.34, 7.61], [-0.0, 7.35, 8.96], [2.45, 6.13, 10.2], [2.45, 8.56, 10.19], [-0.0, 4.9, 10.34], [-0.0, 7.35, 11.46], [1.22, 4.9, 12.69], [-6.12, 9.8, 12.69], [2.45, 7.35, 12.69], [-0.0, 7.33, 13.92], [2.43, 6.12, 15.13], [2.43, 8.57, 15.16], [0.01, 4.88, 15.12], [-0.05, 7.37, 16.39], [1.1, 4.89, 17.62], [-6.16, 9.79, 17.4], [2.34, 7.34, 17.59], [-0.12, 6.92, 18.85], [1.18, 9.79, 8.0], [3.71, 9.79, 8.0], [-2.46, 2.44, 7.61], [-0.0, 12.25, 8.96], [-2.45, 1.23, 10.2], [-2.45, 3.66, 10.19], [-0.0, 9.8, 10.34], [-0.0, 12.24, 11.46], [1.22, 9.8, 12.69], [3.67, 9.8, 12.69], [-2.45, 2.45, 12.69], [-4.9, 2.45, 13.94], [-2.43, 1.25, 15.2], [-2.45, 3.65, 15.18], [-0.01, 9.81, 15.09], [-4.8, 2.46, 16.5], [1.19, 9.8, 17.45], [3.71, 9.76, 17.49], [-2.32, 2.43, 17.75], [-4.09, 3.61, 19.46], [-0.24, 4.77, 30.84], [-8.13, 7.36, 30.53], [-0.66, 6.96, 29.29], [1.76, 5.76, 29.29], [-0.74, 3.78, 28.33], [-8.66, 6.31, 27.35], [-7.44, 8.75, 27.37], [0.5, 6.26, 26.38], [0.51, 3.23, 25.39], [-1.94, 4.45, 25.39], [-6.84, 9.99, 24.38], [-0.05, 5.12, 23.46], [-1.29, 2.66, 23.44], [-8.06, 7.57, 22.44], [-0.66, 6.96, 21.41], [1.86, 5.87, 21.41], [-0.67, 4.0, 20.5], [-2.74, 5.92, 19.75], [-5.13, 7.22, 30.84], [-3.23, 4.91, 30.53], [-5.56, 9.41, 29.29], [-3.14, 8.21, 29.29], [-5.64, 6.22, 28.33], [-3.76, 3.86, 27.35], [-2.54, 6.3, 27.37], [-4.4, 8.71, 26.38], [-4.39, 5.68, 25.39], [-6.84, 6.9, 25.39], [-1.92, 7.56, 24.41], [-5.04, 7.56, 23.46], [-6.25, 5.08, 23.44], [-3.24, 5.1, 22.51], [-5.46, 9.41, 21.43], [-3.16, 8.05, 21.47], [-5.92, 6.09, 20.34], [-7.49, 8.74, 19.7], [2.21, 9.66, 30.84], [-5.68, 12.26, 30.53], [-3.11, 2.06, 29.29], [-0.69, 0.86, 29.29], [1.71, 8.67, 28.33], [-6.21, 11.21, 27.35], [-4.99, 13.65, 27.37], [-1.95, 1.36, 26.38], [2.96, 8.13, 25.39], [0.51, 9.35, 25.39], [-9.26, 5.09, 24.38], [2.4, 10.01, 23.47], [1.13, 7.59, 23.39], [-5.56, 12.41, 22.48], [-3.13, 2.16, 21.5], [-0.65, 0.96, 21.41], [1.99, 9.0, 20.42], [-0.01, 11.01, 19.5], [-2.68, 12.11, 30.84], [-0.78, 9.81, 30.53], [-8.01, 4.51, 29.29], [-5.59, 3.31, 29.29], [-3.19, 11.12, 28.33], [-1.31, 8.76, 27.35], [-0.09, 11.2, 27.37], [-6.85, 3.81, 26.38], [-1.94, 10.58, 25.39], [-4.39, 11.8, 25.39], [-4.4, 2.57, 24.35], [-2.51, 12.4, 23.46], [-3.72, 9.96, 23.43], [-0.66, 9.85, 22.3], [-8.14, 4.45, 21.5], [-5.62, 3.28, 21.46], [-2.98, 11.22, 20.42], [-5.01, 13.41, 19.56]], "largest_force_eV_per_A": 0.065}, "notes_on_the_results": {"warnings": ["The joined cell has rearranged, moving an atom of V in V₃Sb by 1.9 Å, and another search could end elsewhere."]}, "run_times": ["structure search with the learned potential PET-MAD and D3 (172 atoms): 1,163 s on 16 vCPUs (AMD EPYC).", "r²SCAN+rVV10 relaxation of a slab in our DFT code, 8 runs (72 to 172 atoms): 139 to 1,543 s each on 16 vCPUs (AMD EPYC, Intel Xeon).", "r²SCAN+rVV10 single point of a slab in our DFT code, 3 runs (172 atoms): 445 to 701 s each on 60 vCPUs (Intel Xeon).", "r²SCAN+rVV10 single point of a slab in our DFT code, 4 runs (72 to 100 atoms): 165 to 254 s each on 16 vCPUs (AMD EPYC, Intel Xeon)."]}